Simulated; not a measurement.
{"formula": "CsCrP2SeS6", "space_group": "C2", "property": "orbital make-up of the electronic states", "method": {"name": "r²SCAN+rVV10, with Löwdin's projections of the states", "program": "our DFT code", "known_error": "In our tests on 61 crystals, our DFT code and VASP agreed within 0.05 eV on a centre and 1 point on a share nine times in ten, but another choice of orbitals often changes a share by 10 to 60% of itself, and typically moves a centre by 0.1 eV, or by 0.3 for an early metal's d and 0.7 for a metal's p."}, "notes": ["Our DFT code projects the states on free atoms' orbitals, made orthogonal by Löwdin's method, and our own script averages over energy, so counts and shares are approximate.", "A shell's centre is the mean energy of the middle 80% of its filled states, over all its element's atoms, and its marks are the means around their 10% and 90% points. Its count includes its share of the bonds, so a formally empty shell has one too.", "Energies are from the valence-band top, and states are counted down to −17 eV. A shell may have gaps between its marks, so its centre is a mean and needn't be a level. Weight in a distant band can pull a mark far out, and the centre too.", "The shares of the highest filled and the lowest empty state are means over any states that are degenerate with them. Those within 0.3 eV can differ, since a flatter band nearby can outweigh that state.", "The rest of the states lies in shells that aren't named, such as most elements' outer s, or in no orbital, as between the atoms. Most metals' empty p shells aren't projected on, so their neighbours' counts and shares take in part of that weight.", "The empty d shell of Cs isn't projected on, so the other atoms' shares take in part of that weight.", "These states are calculated without spin–orbit coupling, which would split Cs 5p and Se 4p.", "The remaining notes are on the crystal's structure and ground state.", "Without a U, the gap in r²SCAN+rVV10 of a compound with moments on an open d shell can be several times too narrow.", "r²SCAN+rVV10 can choose the wrong magnetic order, or give one to a crystal that really has none."], "structure": {"cell": {"a": 8.749, "b": 9.496, "c": 6.854, "beta": 96.82}, "sites": [["Cs", "2a", 0, 0, 0], ["Cr", "2b", 0, 0.6044, 0.5], ["P", "4c", 0.205, 0.2548, 0.577], ["Se", "2b", 0, 0.1069, 0.5], ["S", "4c", 0.1404, 0.4298, 0.7119], ["S", "4c", 0.1556, 0.6335, 0.2333], ["S", "4c", 0.1788, 0.7768, 0.6593]], "relaxed_in": "r²SCAN+rVV10", "starting_structure": "a calculated one from the Open Quantum Materials Database"}, "values": {"filled_shells": {"Cs 5p": {"electrons_per_atom": 6.0, "centre_eV": -7.48, "lower_mark_eV": -7.7, "upper_mark_eV": -7.1}, "Cr 3d": {"electrons_per_atom": 4.7, "centre_eV": -1.84, "lower_mark_eV": -4.9, "upper_mark_eV": -0.3}, "P 3p": {"electrons_per_atom": 2.8, "centre_eV": null, "lower_mark_eV": null, "upper_mark_eV": -3.8}, "Se 4p": {"electrons_per_atom": 4.3, "centre_eV": -2.62, "lower_mark_eV": -6.8, "upper_mark_eV": -0.4}, "S 3p": {"electrons_per_atom": 4.6, "centre_eV": -2.47, "lower_mark_eV": -5.9, "upper_mark_eV": -0.5}}, "shares_within_0.3_eV_of_the_valence_band_top_percent": {"S 3p": 60, "Cr 3d": 27, "Se 4p": 10, "P 3p": 1, "the rest": 3}, "shares_within_0.3_eV_of_the_conduction_band_bottom_percent": {"Cr 3d": 50, "S 3p": 33, "P 3p": 4, "Se 4p": 1, "the rest": 12}, "shares_of_the_highest_filled_state_percent": {"S 3p": 55, "Cr 3d": 32, "Se 4p": 11, "the rest": 3}, "shares_of_the_lowest_empty_state_percent": {"Cr 3d": 52, "S 3p": 31, "P 3p": 5, "Se 4p": 1, "the rest": 11}}, "ground_state": {"method": "r²SCAN+rVV10", "program": "our DFT code", "energy_above_hull_meV_per_atom": 1, "magnetic_order": "antiferromagnetic"}, "notes_on_the_results": {"notes": ["Part of P 3p lies far down, among the s bands, which pull its lower mark down to −13.1 eV, and can pull its centre too, which comes out at −7.47 eV, so neither is given as a value.", "The highest energy at which Cs 5p holds most of the states is −7.23 eV, and the next band begins 1.45 eV above that."]}, "run_times": {"this_property": ["Our DFT code, r²SCAN+rVV10 single point with density of states (22 atoms, 36 k-points, 336-point k-mesh for the density of states, spin-polarised): 6.2 min on 16 vCPUs (Intel Xeon)."]}}